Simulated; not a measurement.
{"formula": "K2UZrS4", "space_group": "P2/m", "property": "Bader charges", "method": {"name": "r²SCAN, with Bader's analysis of the density", "program": "our DFT code", "known_error": "In our tests on over 100 crystals, our DFT code's and VASP's mean charges of an element differed by 0.01 e in the median, and by about 0.3 e at most, in perchlorates, where our DFT code's match a calculation with all the electrons."}, "notes": ["A Bader charge is not an oxidation state: in a salt it's usually smaller, and in an alloy it also counts how the atoms share the space.", "Our own script averages the atoms' charges, and gives any maximum of the density on a bond between two like atoms of a non-metal or metalloid to those atoms.", "Electrons between the atoms, as in an electride, count as an atom's unless the density has a maximum there.", "The values leave out spin–orbit coupling.", "The remaining notes are on the crystal's structure and ground state.", "A partly filled 5f shell has several states in r²SCAN, and a calculation can end in one that is up to 0.1 eV per atom above the lowest, with another gap and another ranking of the magnetic orders. In our tests, r²SCAN's volumes for metals with moments on uranium ran from 4% too small to 7% too large.", "DFT can miss strong correlation in the 5f bands of uranium, so the real states at the Fermi level may be quite different.", "r²SCAN can give a metal moments that are too large, or that the real one lacks, and can choose the wrong order."], "caution": "The crystal's structure or ground state is in some doubt; see the notes after the results.", "structure": {"cell": {"a": 6.775, "b": 3.901, "c": 7.761, "beta": 106.75}, "sites": [["K", "1a", 0, 0, 0], ["K", "1e", 0.5, 0.5, 0], ["U", "1f", 0, 0.5, 0.5], ["Zr", "1g", 0.5, 0, 0.5], ["S", "2m", 0.2518, 0, 0.709], ["S", "2n", 0.2804, 0.5, 0.2989]], "relaxed_in": "r²SCAN", "starting_structure": "a calculated one from the Alexandria database"}, "values": {"mean_charges_e": {"K": 0.79, "U": 1.9, "Zr": 1.97, "S": -1.36}, "mean_basin_volumes_Å3": {"K": 20.4, "U": 20.8, "Zr": 14.3, "S": 30.1}}, "ground_state": {"method": "r²SCAN", "program": "our DFT code", "energy_above_hull_meV_per_atom": 29, "magnetic_order": "antiferromagnetic"}, "notes_on_the_results": {"notes": ["The remaining notes are on the crystal's structure and ground state.", "The ground state's moments on uranium are the spins alone, without the orbital moments that spin–orbit coupling brings. The real moments on uranium, and their order, may be quite different, and in many such metals they vanish."]}, "run_times": {"this_property": ["Our DFT code, r²SCAN single point with Bader charges (16 atoms, 240 k-points, spin-polarised): 58 s on 16 vCPUs (Intel Xeon)."]}}